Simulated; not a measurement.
{"reaction": "[WOCl₂(OH)₂(H₂O)]⁻ + e⁻ ⇌ [WCl₂(OH)₄]²⁻", "what": "Reduction of W(V) with 2 × chloride, at a net charge of −1, to W(IV), with no proton", "ligand": {"name": "chloride", "as_a_neutral_molecule": "HCl", "SMILES_without_its_movable_protons,_and_with_its_donors_numbered": "[Cl-:1]"}, "about": "An equilibrium in water at 25 °C and infinite dilution, of the sort that decides what wet etches, cleans and polishes dissolve and keep in solution. A complex here has one central atom, and is given in its lowest form found, with whatever number of bound waters that has. Ions and ligands are crossed to fill series, so many of these species would really precipitate, polymerise or react further, or form too slowly to be seen, and none of that is considered.", "series": ["Reduction of M(V) with 2 × chloride, at a net charge of −1, to M(IV), with no proton", "Reduction of W(V) with 2 × L, at a net charge of −1, to W(IV), with no proton", "Reduction of W(V) with n × chloride, at a net charge of −1, to W(IV), with no proton", "Reduction of W(V) with 2 × chloride, at a net charge of q, to W(IV), with no proton"], "method": {"solvent": "There are two models of the water, both inside a continuum. The fuller one gives each solute 12 explicit outer waters, beyond any that are bound to its centre. The other has no outer waters. The continuum has no hydrogen bonds, and hydrates small or highly charged ions too weakly, so without outer waters a reaction that neutralises charge is often too favourable by many powers of ten.", "structures": "The learned potential OrbMol-v2, with a cheap continuum and corrections from DFT, searched the number of bound waters, the donors, the protons' places, the shape and the conformation. The lowest forms were then relaxed in B3LYP-D4 by PySCF, in C-PCM water with SMD's radii, with def2-SVP on H to F, def2-TZVP on heavier atoms (less the main groups' f functions), and diffuse functions on N, chalcogens and halogens. They were ranked by their free energy in ωB97M-V, the main method, less 8 kJ/mol for each bound water, which is our estimate of its gain from outer waters. The lowest was given outer waters, as were any close second and any likely form with one or two more bound waters, which may last only among outer ones. The lowest of those was then taken, by that method and the potential's vibrations, or by DFT's own where those were in doubt. It's used in every method. The model with no outer waters uses the form from which that cluster was begun, which needn't be its own lowest. Except under its clusters, a species is described below as it is with no outer waters.", "outer_waters": "The learned potential searched about 250 arrangements of the outer waters on that form, and B3LYP-D4 relaxed the whole of the likeliest cluster in which the solute keeps its protons and ligands. Its vibrations are from one-sided differences of DFT's forces, less the potential's estimate of their anharmonic error. A solute X has the chemical potential of X(H₂O)₁₂, less that of (H₂O)₁₂ at a twelfth of the liquid's concentration. One minimum so stands for the liquid's many arrangements. Bound waters may come off as it relaxes, which leaves more than 12 outer ones, and those further ones are subtracted at water's own chemical potential. The solute's conformation isn't searched again among the waters, so it may keep an inner hydrogen bond that they would really open. A free ligand, or an ion with only water's ligands, usually has the mean of two or three independent searches. Any CCSD(T) value with outer waters is ωB97M-V's, plus what CCSD(T) changes in the reaction without them, in which each proton is for this counted as H₃O⁺ less H₂O. There is none if a species has another form among the waters.", "free_energies": "All methods share the terms for nuclear motion: a rigid rotor with B3LYP-D4's unscaled harmonic vibrations, from differences of its forces, with Grimme's free-rotor entropy for modes under about 100 cm⁻¹. Small imaginary wavenumbers, which waters' nearly free turns often give, count as real. The terms include the spin's multiplicity and the symmetry number, which for a complex and its clusters is that of its donors on the nearest ideal polyhedron, halved if it's chiral and its ligand isn't. A linear complex has the whole molecule's, if that is larger. Other forms, conformers and orbital degeneracy aren't counted. Solutes are at 1 mol/L, and water is the pure liquid.", "stand_ins": "So it searched again, with a closed-shell element standing in for the centre, for the forms and outer waters of [WOCl₂(OH)₂(H₂O)]⁻, and for the forms and outer waters of [WCl₂(OH)₄]²⁻. DFT relaxed both results with the real element, and the second was taken if it was clearly lower or a new form.", "energies": "Final energies are single points by PySCF, in the def2-TZVPD basis with density fitting, in SMD's continuum of water at 25 °C, with SMD18's radii for Br and I and at least 2 Å for each metal. Elements past Kr have def2's scalar-relativistic core potentials, and there is no other relativity, no spin–orbit coupling and no counterpoise correction. The second continuum is C-PCM, with 1.2 times the van der Waals radii (1.32 Å for H, and at least 2.4 Å for metals) and no surface tensions. The values in a vacuum are on the same structures. There most ions with two or more negative charges don't bind their last electrons, which only the basis holds in. Open shells are unrestricted. Several fillings of the centre's open shell were tried where its levels lie close.", "water": "With outer waters, a water molecule's chemical potential is the step from (H₂O)₁₂ to (H₂O)₁₃, by the means of about 16 searches of each. Without them, it's that of one molecule in the continuum, at 55.34 mol/L.", "protons": "With outer waters, the proton's chemical potential is calculated, as the step from (H₂O)₁₂ to H⁺(H₂O)₁₂. Without them it isn't calculated: its hydration free energy is −1112.5 kJ/mol, which Tissandier and colleagues derived from measurements (as given by Kelly, Cramer and Truhlar, J. Phys. Chem. B 111, 408).", "electrons": "The electron is at the standard hydrogen electrode, with H₂ gas at 1 bar calculated in the same method.", "properties": "Charges, spins and Wiberg's bond orders are of ωB97M-V's orbitals in SMD, in intrinsic atomic orbitals that are built on the free atoms' Hartree–Fock orbitals. The frontier levels are that calculation's too, where the lowest empty one is often a diffuse state, and the dipole is about the centre of mass.", "tests": "Of 464 species that were searched again with twice the starts, 13 came out over 14 kJ/mol lower with outer waters, which is 2.5 powers of ten in a constant, and 13 as much higher. The largest fall was 25 kJ/mol. Of 925 searches of outer waters on ions that had several, 1 ended over 25 kJ/mol above their middle one, or the lower of two. Such a stray is left out, but wouldn't be noticed in a complex with a ligand, which nearly always has only one. In 189 reactions with no outer waters, ωB97M-V/def2-QZVPPD was 2.9 kJ/mol from the main method on average (4.2% of their free energies' mean size). In 189 reactions with no outer waters, ωB97M-V by Psi4 was 0.9 kJ/mol from the main method on average (1.3% of their free energies' mean size).", "runs": "The runs below include those on rival forms, whose warnings needn't apply to the forms that are used."}, "results": [{"model": "with 12 outer waters", "equation": "[WOCl₂(OH)₂(H₂O)]⁻ + e⁻ ⇌ [WCl₂(OH)₄]²⁻", "known_error": "Against 76 potentials that were measured, or follow from measured constants, ωB97M-V's values with 12 outer waters were 0.20 V off on average (34% of their mean size), with a mean error of +0.12. The other methods' average misses were: PBE0-D3(BJ) 0.19, r²SCAN-D4 0.31, CCSD(T) 0.08 (on 12). Between like-charged cases that differ only in the ion or the ligand, the 104 changes were off by 35% of their measured mean size, and 96% of the 83 of 0.2 V or more had the right sign. Within one oxidation state, the 46 changes were off by 14% of their measured mean size, and 100% of the 35 of 0.2 V or more had the right sign. The check of ωB97M-V, whose marks were 0.3 V, 50% and 85%, was passed. For the 4 with this case's charges, the mean error was +0.44. For the 6 with this ligand, the mean error was +0.02, with a standard deviation of 0.19. Too few have this ion to give an error for those.", "scatter": "Independent searches of one solute's outer waters scatter by about 6 kJ/mol, which here is a standard deviation of about 0.08 in the value.", "standard potential against the hydrogen electrode, in V": {"ωB97M-V": -0.77, "PBE0-D3(BJ)": -0.84, "r²SCAN-D4": -1.03}, "agreement": "The 3 methods agree in sign, and span 0.26, or 34% of ωB97M-V's value. They share the structures and the model of the water, whose errors aren't in that spread."}, {"model": "with no outer waters", "equation": "[WOCl₂(OH)₂(H₂O)]⁻ + e⁻ ⇌ [WCl₂(OH)₄]²⁻", "known_error": "Against 76 potentials that were measured, or follow from measured constants, ωB97M-V's values with no outer waters were 0.47 V off on average (83% of their mean size), with a mean error of +0.43. The other methods' average misses were: PBE0-D3(BJ) 0.36, r²SCAN-D4 0.27, LC-ωPBE-D3(BJ) 0.44, CCSD(T) 0.29 (on 12). Between like-charged cases that differ only in the ion or the ligand, the 104 changes were off by 29% of their measured mean size, and 99% of the 83 of 0.2 V or more had the right sign. Within one oxidation state, the 46 changes were off by 18% of their measured mean size, and 100% of the 35 of 0.2 V or more had the right sign. The check of ωB97M-V, whose marks were 0.3 V, 50% and 85%, was missed. For the 4 with this case's charges, the mean error was +0.18. For the 6 with this ligand, the mean error was +0.51, with a standard deviation of 0.38. Too few have this ion to give an error for those.", "standard potential against the hydrogen electrode, in V": {"ωB97M-V": -1.1, "PBE0-D3(BJ)": -1.36, "r²SCAN-D4": -1.51, "LC-ωPBE-D3(BJ)": -1.21}, "agreement": "The 4 methods agree in sign, and span 0.41, or 37% of ωB97M-V's value. They share the structures and the model of the water, whose errors aren't in that spread.", "in_another_continuum": {"ωB97M-V in C-PCM": -1.22}}], "free_energy's_parts_kJ_per_mol, with H₂ as the reductant": {"ωB97M-V energy in a vacuum": 1795.0, "ωB97M-V SMD solvation": -558.0, "the protons' cited hydration": -1112.5, "B3LYP-D4 nuclear motion, with spin and symmetry": -18.0, "total with no outer waters": 106.5, "ωB97M-V change to the model with outer waters": -32.1, "total with 12 outer waters": 74.4}, "species": [{"species": "[WOCl₂(OH)₂(H₂O)]⁻", "spin": "doublet", "spins_tried": ["doublet"], "ωB97M-V_⟨S²⟩": 0.755, "coordination_number": 6, "shape": "distorted octahedral", "opposite_each_other": ["Cl and OH", "Cl and OH", "H₂O and O"], "bonds_to_the_centre": [{"donor": "Cl", "B3LYP-D4_lengths_Å": [2.447, 2.46], "ωB97M-V_bond_orders": [0.57, 0.55]}, {"donor": "O", "B3LYP-D4_lengths_Å": [1.721], "ωB97M-V_bond_orders": [1.79]}, {"donor": "OH", "B3LYP-D4_lengths_Å": [1.97, 1.972], "ωB97M-V_bond_orders": [0.71, 0.71]}, {"donor": "H₂O", "B3LYP-D4_lengths_Å": [2.428], "ωB97M-V_bond_orders": [0.18]}], "ωB97M-V_charges_e": {"W": 1.71, "Cl, on average": -0.58, "H₂O": 0.11, "OH, on average": -0.49, "O": -0.67}, "ωB97M-V_spin_on_the_centre": 0.96, "most_positive_proton": {"on": "O", "ωB97M-V_charge_e": 0.429, "B3LYP-D4_bond_length_Å": 0.972}, "ωB97M-V_levels_eV": {"highest filled": -7.796, "lowest empty": 0.51}, "ωB97M-V_dipole_D": 6.7, "ωB97M-V_SMD_solvation_energy_kJ_per_mol": -268.4, "B3LYP-D4_zero_point_energy_kJ_per_mol": 146.8, "symmetry_number": 1, "searched": {"relaxations by the learned potential": 264, "constitutions ranked by DFT": 16, "forms that DFT began to relax": 15}, "other_forms": [{"form": "[WOCl₂(OH)₂]⁻", "spin": "doublet", "shape": "trigonal bipyramidal", "donors": {"Cl": 2, "OH": 2, "O": 1}, "free_energy_above_it_with_no_outer_waters_kJ_per_mol": {"ωB97M-V": 3.3, "PBE0-D3(BJ)": -2.8, "r²SCAN-D4": 3.1, "LC-ωPBE-D3(BJ)": 1.6}}], "B3LYP-D4_harmonic_wavenumbers_cm⁻¹": "45 110 124 135 151 162 186 226 243 254 264 271 290 337 374 472 545 576 588 791 798 950 1573 3746 3757 3760 3823", "B3LYP-D4_atoms_Å": "W 0.000 0.000 0.000; Cl -0.520 -1.904 1.469; Cl 1.587 -1.323 -1.311; O -1.454 -1.291 -1.455; O -1.751 0.760 0.487; O -0.113 1.256 -1.517; O 1.119 0.766 1.059; H -2.215 0.282 1.193; H -2.377 -1.304 -1.152; H 0.520 1.088 -2.232; H -1.213 -2.222 -1.588", "its_clusters_with_outer_waters": [{"hydrogen_bonds_given_to_the_outer_waters": 4, "hydrogen_bonds_taken_from_them": 5, "ωB97M-V_charge_on_them_e": -0.02, "B3LYP-D4_bonds_to_the_centre_Å": {"Cl": [2.479, 2.482], "O": [1.723], "OH": [1.963, 1.97], "H₂O": [2.346]}, "ωB97M-V_chemical_potential_less_that_with_no_outer_waters_kJ_per_mol": 14.2}], "the_first_cluster's_B3LYP-D4_atoms_Å": "W 0.000 0.000 0.000; Cl 0.189 -1.881 1.608; Cl 1.701 -1.022 -1.486; O -1.268 -1.625 -1.121; O -1.705 0.486 0.858; O -0.630 1.128 -1.478; O 1.134 1.015 0.808; H -1.965 0.074 1.715; H -2.249 -1.588 -0.973; H -0.310 0.989 -2.400; H -1.025 -2.577 -0.959; O -3.912 -1.806 -0.524; H -3.660 -2.236 0.335; H -4.373 -2.487 -1.036; O -2.785 1.963 -4.607; H -2.938 2.154 -3.644; H -3.427 1.273 -4.833; O -5.186 1.012 2.502; H -4.940 1.001 1.542; H -6.019 0.521 2.556; O -0.704 -4.259 -0.884; H 0.189 -4.400 -0.533; H -0.664 -4.523 -1.840; O -4.192 0.912 -0.051; H -3.250 0.848 0.266; H -4.355 -0.011 -0.341; O -2.902 2.518 -1.954; H -2.048 2.064 -1.728; H -3.553 2.028 -1.407; O -2.892 -2.933 1.740; H -2.879 -3.889 1.488; H -1.958 -2.656 1.651; O -0.440 -1.938 -3.783; H 0.498 -1.897 -3.525; H -0.892 -1.763 -2.925; O -2.929 -0.461 3.211; H -3.111 -1.374 2.922; H -3.767 0.028 3.037; O -0.653 -4.700 -3.565; H -1.495 -5.023 -3.921; H -0.631 -3.738 -3.784; O -0.240 0.876 -4.239; H -0.357 -0.096 -4.258; H -1.134 1.240 -4.440; O -2.582 -5.472 0.734; H -3.330 -5.767 0.192; H -1.919 -5.125 0.090"}, {"species": "[WCl₂(OH)₄]²⁻", "spin": "triplet", "spins_tried": ["triplet", "singlet"], "ωB97M-V_⟨S²⟩": 2.008, "coordination_number": 6, "shape": "octahedral", "opposite_each_other": ["Cl and Cl", "OH and OH", "OH and OH"], "bonds_to_the_centre": [{"donor": "Cl", "B3LYP-D4_lengths_Å": [2.476, 2.479], "ωB97M-V_bond_orders": [0.52, 0.51]}, {"donor": "OH", "B3LYP-D4_lengths_Å": [2.028, 2.029, 2.029, 2.029], "ωB97M-V_bond_orders": [0.64, 0.64, 0.64, 0.64]}], "ωB97M-V_charges_e": {"W": 1.56, "Cl, on average": -0.62, "OH, on average": -0.58}, "ωB97M-V_spin_on_the_centre": 1.87, "most_positive_proton": {"on": "O", "ωB97M-V_charge_e": 0.371, "B3LYP-D4_bond_length_Å": 0.969}, "ωB97M-V_levels_eV": {"highest filled": -7.013, "lowest empty": 0.763}, "ωB97M-V_dipole_D": 3.49, "ωB97M-V_SMD_solvation_energy_kJ_per_mol": -826.4, "B3LYP-D4_zero_point_energy_kJ_per_mol": 139.8, "symmetry_number": 8, "searched": {"relaxations by the learned potential": 528, "constitutions ranked by DFT": 27, "forms that DFT began to relax": 27}, "other_forms": [{"form": "[WOCl₂(OH)₂]²⁻", "spin": "singlet", "shape": "trigonal bipyramidal", "donors": {"Cl": 2, "OH": 2, "O": 1}, "free_energy_above_it_with_no_outer_waters_kJ_per_mol": {"ωB97M-V": 40.3, "PBE0-D3(BJ)": 45.1, "r²SCAN-D4": 57.7, "LC-ωPBE-D3(BJ)": 61.4}}], "B3LYP-D4_harmonic_wavenumbers_cm⁻¹": "107 107 159 160 173 177 178 228 250 257 262 292 307 366 383 458 458 473 582 717 720 734 753 3765 3766 3770 3772", "B3LYP-D4_atoms_Å": "W 0.000 0.000 0.000; Cl 1.622 1.666 -0.860; Cl -1.621 -1.664 0.856; O -1.346 1.480 0.337; O -0.749 -0.259 -1.867; O 1.345 -1.481 -0.333; O 0.754 0.264 1.865; H -1.026 2.358 0.080; H -1.478 -0.896 -1.905; H 2.180 -1.166 -0.712; H 1.479 0.905 1.902", "its_clusters_with_outer_waters": [{"hydrogen_bonds_given_to_the_outer_waters": 3, "hydrogen_bonds_taken_from_them": 9, "ωB97M-V_charge_on_them_e": -0.55, "B3LYP-D4_bonds_to_the_centre_Å": {"Cl": [2.441, 2.502], "OH": [2.014, 2.028, 2.03, 2.043]}, "ωB97M-V_chemical_potential_less_that_with_no_outer_waters_kJ_per_mol": -24.9}], "the_first_cluster's_B3LYP-D4_atoms_Å": "W 0.000 0.000 0.000; Cl 1.455 1.955 -0.566; Cl -1.397 -1.910 0.598; O -1.599 1.197 0.364; O -0.592 -0.115 -1.951; O 1.503 -1.306 -0.385; O 0.619 0.232 1.902; H -1.525 2.129 0.079; H -1.346 -0.709 -2.142; H 2.293 -0.945 -0.830; H 1.262 0.946 2.030; O -1.252 3.788 -0.914; H -0.300 3.664 -0.756; H -1.409 3.267 -1.740; O -2.639 0.876 2.925; H -2.261 0.061 3.318; H -2.238 0.955 2.028; O -1.589 2.115 -3.069; H -1.181 1.295 -2.672; H -1.020 2.342 -3.818; O 1.251 -0.664 -3.788; H 1.026 -0.254 -4.636; H 0.529 -0.398 -3.147; O -1.624 -3.766 -2.794; H -2.120 -2.931 -2.678; H -0.685 -3.530 -2.615; O -1.709 -1.478 4.271; H -1.660 -1.275 5.216; H -0.779 -1.705 4.015; O 3.439 -0.034 -2.215; H 3.105 0.777 -1.790; H 2.737 -0.246 -2.875; O -3.921 0.365 -0.696; H -4.322 1.164 -1.069; H -3.064 0.674 -0.286; O 1.066 -3.128 -2.395; H 1.167 -2.566 -1.587; H 1.182 -2.474 -3.112; O 0.921 -1.843 3.532; H 0.840 -1.029 2.963; H 1.234 -2.515 2.888; O 1.907 -3.353 1.350; H 1.787 -2.609 0.701; H 2.865 -3.477 1.413; O -3.109 -1.362 -2.631; H -3.459 -0.735 -1.944; H -3.294 -0.939 -3.483"}], "run_times": ["a search by a learned potential (OrbMol-v2, with a cheap continuum), with single points and forces by B3LYP-D4 in C-PCM water in PySCF, 3 runs (14 atoms): 198 to 745 s each on 8 vCPUs (AMD EPYC, Intel Xeon).", "relaxation of the likeliest forms by B3LYP-D4 in C-PCM water, in PySCF, 6 runs (11 to 14 atoms): 197 to 574 s each on 8 vCPUs (AMD EPYC).", "a search by a learned potential (OrbMol-v2, with a cheap continuum and a closed-shell stand-in for the centre), with single points and forces by B3LYP-D4 in C-PCM water in PySCF, 3 runs (11 to 14 atoms): 152 to 312 s each on 8 vCPUs (AMD EPYC, Intel Xeon).", "a search by a learned potential (OrbMol-v2, with a cheap continuum), with single points by B3LYP-D4 in C-PCM water in PySCF (3 atoms): 18 s on 8 vCPUs (AMD EPYC).", "relaxation of the likeliest forms by B3LYP-D4 in C-PCM water, in PySCF (3 atoms): 17 s on 4 vCPUs (AMD EPYC).", "vibrations by B3LYP-D4 in C-PCM water, in PySCF, 4 runs (2 to 8 atoms): 5 to 259 s each on 4 vCPUs (AMD EPYC).", "def2-TZVPD single points in PySCF, in four functionals in SMD water, and in ωB97M-V also in C-PCM and a vacuum, 16 runs (2 to 11 atoms): 5 to 518 s each on 4 vCPUs (AMD EPYC, Intel Xeon).", "vibrations by B3LYP-D4 in C-PCM water, in PySCF, 2 runs (11 atoms): 123 to 184 s each on 16 vCPUs (Intel Xeon).", "a search of outer waters by a learned potential (OrbMol-v2, with a cheap continuum), 2 runs (47 atoms): 768 to 878 s each on 32 vCPUs (AMD EPYC).", "relaxation with outer waters by B3LYP-D4 in C-PCM water, in PySCF, 4 runs (47 atoms): 1,325 to 1,800 s each on 16 vCPUs (AMD EPYC, Intel Xeon).", "a search of outer waters by a learned potential (OrbMol-v2, with a cheap continuum), with a closed-shell stand-in for the centre, 2 runs (47 atoms): 1,018 to 1,066 s each on 32 vCPUs (AMD EPYC).", "vibrations with outer waters by B3LYP-D4 in C-PCM water, in PySCF, 6 runs (47 atoms): 1,250 to 1,637 s each on 32 vCPUs (AMD EPYC, Intel Xeon).", "def2-TZVPD single points in PySCF, in three functionals in SMD water, 2 runs (47 atoms): 1,314 to 1,575 s each on 16 vCPUs (Intel Xeon).", "relaxation by B3LYP-D4 in C-PCM water, in PySCF (2 atoms): 17 s on 4 vCPUs (AMD EPYC)."]}